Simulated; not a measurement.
{"step": "the N vacancy + H₂ → 2 H on its cations, in a cell of charge +1", "site": "a vacancy of N", "place": "3.4 Å into the amorphous Si₃N₄ from interface 1, the Ga face, (0001), of GaN under Si₃N₄", "stack": "Si₃N₄ on the polar faces of GaN", "series": ["the reactions of one N vacancy (at N262, a vacancy of N) in a stack of Si₃N₄ on the polar faces of GaN, by the reagent", "the step the N vacancy + H₂ → 2 H on its cations, in a cell of charge +1, at the N vacancy of amorphous Si₃N₄ in a stack of Si₃N₄ on the polar faces of GaN, by its depth at interface 1, the Ga face, (0001), of GaN under Si₃N₄", "the N vacancy + H₂ → 2 H on its cations, in a cell of charge +1, at the vacancy that N262 leaves in a stack of Si₃N₄ on the polar faces of Al₀.₂₅Ga₀.₇₅N, and in stacks of the same bonding, by the channel's share of Al"], "model": "The clean cell has 292 atoms and is 11.5 × 11.5 Å in the plane. It repeats 12 Å of GaN and 11 Å of amorphous Si₃N₄, with no vacuum. In the plane the GaN has r²SCAN's lattice constant (a = 3.184 Å). The film is one small network of about 3.0 g/cm³, which stands in for the glass. 10% of its atoms are H, which its band edges and permittivity leave out. Interface 1 has 13 Ga–N bonds to the film. Interface 2 has seven N–Si bonds to the film, with three threefold N atoms left unbonded to it. Both faces' bonding was chosen by counting electrons, to fill every bond and to offset the crystal's polarisation. In r²SCAN the highest filled level, which lies mostly on N in the film, is 0.4 eV over the channel's valence edge. The cell has one twofold N atom, five fourfold N atoms and one fivefold Si atom. The cell is one of 48 networks that were annealed by switching bonds under a model of springs, with 21 H atoms on chosen sorts of site. The learned potential PET-MAD relaxed the lowest, and r²SCAN chose among eight for a low energy, a clean gap, a small field in the channel and a usual density. The cell was aged until 47 anneals and pushes with PET-MAD proposed nothing that r²SCAN put 0.01 eV lower. r²SCAN then relaxed its atoms and its period. A real interface has many local structures, and this is only one.", "method": "Plane-wave PAW DFT in our DFT code, with waves that fade out about a cutoff of 510 eV and end at 561, the one k-point (¼, ¼, ¼) and 0.01 eV of Gaussian smearing. A model of springs sketched routes for this step, with its possible partners and the sides from which they meet. A learned potential followed those, and proposed 2 routes. The meta-GGA r²SCAN took a single point at each one's top, and relaxed the ends of the lowest 1, with all atoms free in a fixed lattice. It ran a climbing-image nudged elastic band of five inner images on 1 of them. The screened hybrid HSE06 then relaxed that route's ends and band again. The values in the double range-separated hybrid HISS are single points on HSE06's structures. A charge's periodic images are removed by this study's own solution of Komsa and Pasquarello's model for layered dielectrics. A band edge is the bulk's in the same functional, lined up by the potential in its layer. Every functional's start, top and end were solved with a search for lower electronic states. This is one step at one site of one model, and another mechanism can be lower. The energies have no vibrations, tunnelling or temperature.", "known_errors": "Against 10 measured activation energies of H₂'s reaction with dangling bonds and of the H's loss, with zero-point terms, HSE06 was 0.35 eV off on average (16% of their size). That missed our marks, but beat predicting no change between like cases. The others' mean misses were: HISS 0.36 eV (17%), r²SCAN 0.39 eV (18%). At the Si and Ge of a channel, its barriers counted from H₂ in the gas were on average 0.33 eV too low (21%), and its energies to free an H atom 0.48 eV too high (18%). Some of the measured barriers count from H₂ dissolved in the oxide, which could move that first error by 0.1 eV (6%) either way. Those are all in Si, SiGe, SiC or SiO₂, and no other material's, passivant's or step's energy was checked. In 162 cases drawn at random, a wider search from another seed found a top over 0.1 eV lower in r²SCAN for 11, by up to 1.05 eV (65% of its barrier). In 124 cases, VASP's r²SCAN barrier on the same structures differed by 0.01 eV on average (0.9%).", "conventions": "The reaction energy is the end's less the start's. Each is this route's own local minimum, with the reactants or the products side by side, and their lowest form can lie well under it. Atoms keep their numbers in the clean stack, but for added ones and the site's own H, which follow those, and z runs across the layers. Each near atom is given in one periodic image, so a bond may cross the cell's edge. An IAO charge is an atom's charge in our DFT code's intrinsic atomic orbitals. This thin cell's gap is wider than the bulk's, so it can hold a carrier on atoms that it would leave in a thick layer.", "bonds_in_HSE06": {"broken": ["H293–H294"], "formed": ["Si198–H293", "Si202–H293", "Si225–H294"]}, "barrier_eV": {"HSE06": 0.74, "HISS": 0.75, "r²SCAN": 0.74}, "reverse_barrier_eV": {"HSE06": 1.68, "HISS": 1.84, "r²SCAN": 1.65}, "reaction_energy_eV": {"HSE06": -0.94, "HISS": -1.09, "r²SCAN": -0.91}, "agreement_of_the_functionals": {"spread_of_the_barrier": "0.01 eV, or 1% of HSE06's barrier", "all_give_the_reaction_energy_one_sign": true}, "paths": {"HSE06": {"distance_along_it_angstrom": [0.0, 1.57, 2.54, 3.95, 5.9, 7.33, 8.81], "uncorrected_energy_eV": [0.0, 0.08, 0.05, 0.26, 0.72, -0.74, -0.95], "lengths_angstrom": {"Si198–H293": [4.31, 3.01, 3.39, 2.8, 1.62, 1.49, 1.75], "Si202–H293": [4.48, 3.42, 3.2, 3.04, 2.63, 2.45, 1.6], "Si225–H294": [4.28, 3.86, 3.67, 2.68, 1.96, 1.65, 1.45], "H293–H294": [0.74, 0.74, 0.74, 0.74, 0.91, 1.93, 1.78]}}, "r²SCAN": {"distance_along_it_angstrom": [0.0, 1.18, 2.42, 3.58, 4.74, 6.15, 7.66], "uncorrected_energy_eV": [0.0, 0.05, 0.2, 0.5, 0.73, -0.72, -0.92], "lengths_angstrom": {"Si198–H293": [4.27, 3.53, 3.08, 2.37, 1.64, 1.48, 1.72], "Si202–H293": [4.5, 3.78, 3.2, 2.81, 2.63, 2.48, 1.62], "Si225–H294": [4.3, 3.83, 2.86, 2.35, 1.98, 1.66, 1.45], "H293–H294": [0.74, 0.74, 0.74, 0.75, 0.89, 1.91, 1.8]}}}, "hydrogen's_vibrations_in_r²SCAN": {"moving_atoms_with_all_others_held": ["H293", "H294"], "harmonic_modes_per_cm": {"start": [257, 296, 446, 582, 737, 4386], "top": ["299i", 684, 1024, 1134, 1542, 2418], "end": [694, 846, 1003, 1311, 1513, 2344]}, "zero_point_energy_to_add_eV": {"barrier": {"H": 0.006, "D": 0.004}, "reverse_barrier": {"H": -0.056, "D": -0.04}, "reaction_energy": {"H": 0.062, "D": 0.044}}}, "rates": {"about": "Estimates as (kT/h) exp(−barrier/kT), with any zero-point term above, and with no entropy or tunnelling. They are for atoms that already lie as at that end, so the supply of a reactant isn't in them. A barrier under 0.15 eV has none, nor has a path with no top between its ends, or an end that is held or that lies over a dip. The isotope ratio is from the harmonic partition functions of the modes above. An error of 0.1 eV is a factor of 18 at 125 °C, and of 6 at 400 °C.", "forward at 125 °C": {"log10_per_second": {"HSE06": 3.5, "HISS": 3.3, "r²SCAN": 3.5}, "spread_in_decades": 0.2, "rate_over_that_with_D_for_every_moving_H": 1.7}, "forward at 400 °C": {"log10_per_second": {"HSE06": 7.6, "HISS": 7.5, "r²SCAN": 7.6}, "spread_in_decades": 0.1, "rate_over_that_with_D_for_every_moving_H": 1.8}, "reverse at 125 °C": {"log10_per_second": {"HSE06": -7.6, "HISS": -9.7, "r²SCAN": -7.3}, "spread_in_decades": 2.4, "rate_over_that_with_D_for_every_moving_H": 1.7}, "reverse at 400 °C": {"log10_per_second": {"HSE06": 1.0, "HISS": -0.2, "r²SCAN": 1.2}, "spread_in_decades": 1.4, "rate_over_that_with_D_for_every_moving_H": 1.5}}, "electrons_in_HSE06": {"gap of GaN, eV": 3.21, "start": {"iao_charges": {"H293": -0.01, "H294": -0.01, "Si202": 1.11, "Si225": 1.12, "Si198": 1.43}, "localised orbitals over the valence edge of GaN": [{"eV": 3.64, "spin": "both", "filling": 0.0, "largest_shares": {"Si198": 0.21, "Si225": 0.07, "Si202": 0.05, "N243": 0.04}}]}, "top": {"iao_charges": {"H293": -0.05, "H294": 0.03, "Si202": 1.17, "Si225": 1.19, "Si198": 1.39}, "localised orbitals over the valence edge of GaN": [{"eV": 3.65, "spin": "both", "filling": 0.0, "largest_shares": {"Si225": 0.22, "Si202": 0.2, "H294": 0.13, "N275": 0.06}}]}, "end": {"iao_charges": {"H293": -0.2, "H294": -0.16, "Si202": 1.4, "Si225": 1.28, "Si198": 1.41}, "localised orbitals over the valence edge of GaN": [{"eV": 3.62, "spin": "both", "filling": 0.0, "largest_shares": {"H293": 0.17, "Si202": 0.14, "Si198": 0.12, "N243": 0.04}}]}}, "ends_in_HSE06": {"start": [{"atom": "H293", "bonds_angstrom": {"H294": 0.742}}, {"atom": "H294", "bonds_angstrom": {"H293": 0.742}}, {"atom": "Si202", "bonds_angstrom": {"N247": 1.725, "N289": 1.739, "N284": 1.755}, "bond_angles_degrees": [99.9, 101.0, 109.4]}, {"atom": "Si225", "bonds_angstrom": {"N287": 1.711, "N255": 1.751, "N275": 1.787}, "bond_angles_degrees": [99.2, 100.2, 112.5]}, {"atom": "Si198", "bonds_angstrom": {"N243": 1.668, "N253": 1.671, "N238": 1.679}, "bond_angles_degrees": [113.7, 117.7, 125.4]}], "end": [{"atom": "H293", "bonds_angstrom": {"Si202": 1.6, "Si198": 1.75}, "bond_angles_degrees": [132.4]}, {"atom": "H294", "bonds_angstrom": {"Si225": 1.449}}, {"atom": "Si202", "bonds_angstrom": {"H293": 1.6, "N289": 1.697, "N284": 1.699, "N247": 1.715}, "bond_angles_degrees": [91.5, 103.2, 106.0, 116.3, 118.2, 121.7]}, {"atom": "Si225", "bonds_angstrom": {"H294": 1.449, "N287": 1.712, "N255": 1.734, "N275": 1.739}, "bond_angles_degrees": [99.2, 100.9, 104.0, 107.2, 122.5, 125.1]}, {"atom": "Si198", "bonds_angstrom": {"N243": 1.688, "N253": 1.698, "N238": 1.699, "H293": 1.75}, "bond_angles_degrees": [89.8, 102.8, 110.2, 111.6, 113.2, 125.0]}]}, "near_atoms_in_HSE06_angstrom": {"start": {"H294": [-1.6, -2.73, 0.74], "H293": [-1.04, -3.22, 0.75], "Si198": [0.03, -0.04, -1.96], "Si225": [1.34, 0.35, 1.18], "Si202": [-1.15, 1.26, 0.74], "H170": [0.79, -2.21, 0.58], "N284": [-2.51, 0.3, 0.2], "N253": [1.61, 0.48, -2.08], "N238": [-1.34, 0.92, -2.14], "N287": [0.99, -0.86, 2.34], "N275": [2.64, -0.48, 0.29], "H166": [-1.6, -1.21, 2.2], "N243": [-0.27, -1.67, -2.18], "N169": [0.95, -3.0, -0.04], "N247": [-1.23, 1.45, 2.45], "Si200": [-2.83, 0.25, -1.5], "N289": [-1.65, 2.83, 0.2], "Si208": [0.88, -2.81, -1.7], "N255": [1.96, 1.61, 2.23], "N242": [2.37, 3.29, -0.03], "Si213": [-3.88, 0.59, 1.18], "Si206": [3.57, -1.54, 1.42], "Si233": [2.2, -0.78, 3.63], "Si197": [2.82, 2.86, 1.6], "Ga149": [1.79, 0.58, -4.04], "N236": [-3.72, -2.47, 0.36], "H158": [-1.8, -3.94, -1.62], "Ga146": [-0.47, -1.78, -4.13], "N133": [0.01, 0.03, -4.65], "N245": [3.71, -0.55, 2.85], "Si217": [-3.01, 3.53, 1.19], "Si191": [-3.85, -3.96, 1.27], "H178": [-1.97, -5.25, 1.35], "N177": [-2.7, -4.97, 2.0]}, "top, those over 0.1 Å from the start": {"H294": [0.0, 0.0, 0.0], "H293": [-0.23, -0.77, -0.42], "Si198": [-0.03, -0.21, -1.93], "Si225": [1.44, 0.4, 1.27], "Si202": [-1.21, 1.34, 0.8], "N253": [1.54, 0.4, -2.08], "N243": [-0.29, -1.81, -2.35], "N169": [0.85, -3.03, -0.06], "N255": [2.03, 1.65, 2.3], "Ga146": [-0.47, -1.83, -4.23]}, "end, those over 0.1 Å from the start": {"H294": [0.99, 1.26, 0.46], "H293": [-0.39, 0.27, -0.1], "Si198": [-0.1, -0.03, -1.8], "Si225": [1.8, 0.43, 1.34], "Si202": [-1.43, 1.22, 0.67], "N284": [-2.74, 0.29, 0.14], "N253": [1.51, 0.46, -2.0], "N238": [-1.46, 0.91, -2.19], "N287": [1.12, -0.77, 2.35], "N275": [2.84, -0.53, 0.33], "H166": [-1.46, -1.24, 2.07], "N169": [0.86, -2.96, 0.02], "N247": [-1.19, 1.4, 2.36], "Si200": [-2.95, 0.25, -1.57], "N289": [-1.74, 2.81, 0.15], "N255": [2.34, 1.65, 2.44], "N242": [2.36, 3.33, 0.09], "Si213": [-4.03, 0.58, 1.17], "Si206": [3.68, -1.62, 1.45], "Si197": [2.93, 3.0, 1.71], "Ga149": [1.71, 0.57, -3.97], "N236": [-3.61, -2.53, 0.34], "N245": [3.8, -0.62, 2.88], "H178": [-1.9, -5.31, 1.3], "N177": [-2.62, -5.01, 1.96]}}, "run_times": ["r²SCAN relaxation in our DFT code (292 atoms): 60 s on 16 vCPUs (AMD EPYC).", "r²SCAN single point with a search for lower states in our DFT code, 4 runs (292 to 293 atoms): 124 to 448 s each on 16 vCPUs (AMD EPYC, AMD EPYC 9755, Intel Xeon).", "sketches of the reaction's routes from a model of springs: 4 s on 2 vCPUs (AMD EPYC).", "searches for saddles and their ends with a learned potential, and not DFT (293 atoms): 37 s on one shared H100.", "r²SCAN single point in our DFT code, 2 runs (293 atoms): 101 to 120 s each on 16 vCPUs (AMD EPYC 9755).", "r²SCAN relaxation of a reaction's end in our DFT code, 2 runs (293 atoms): 92 to 234 s each on 16 vCPUs (AMD EPYC).", "r²SCAN elastic band in our DFT code (293 atoms): 2,167 s on 16 vCPUs (AMD EPYC).", "HSE06 relaxation in our DFT code (292 atoms): 520 s on 16 vCPUs (AMD EPYC).", "HSE06 single point with a search for lower states in our DFT code (292 atoms): 599 s on 32 vCPUs (AMD EPYC).", "HSE06 relaxation of a reaction's end in our DFT code, 2 runs (293 atoms): 551 to 652 s each on 16 vCPUs (AMD EPYC, AMD EPYC 9755).", "HSE06 elastic band in our DFT code (293 atoms): 6,089 s on 32 vCPUs (AMD EPYC 9755).", "HSE06 single point with a search for lower states in our DFT code, 3 runs (293 atoms): 38 to 42 s each on one H100.", "HISS single point with a search for lower states in our DFT code, 3 runs (293 atoms): 53 to 66 s each on one H100.", "HISS single point with a search for lower states in our DFT code (292 atoms): 620 s on 32 vCPUs (AMD EPYC).", "r²SCAN displacements of hydrogen in our DFT code, 3 runs (293 atoms): 634 to 1,167 s each on 16 vCPUs (Intel Xeon)."]}